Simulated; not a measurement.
{"formula": "FeSb3(PO4)4", "space_group": "Pm", "property": "band gap", "method": {"name": "HSE06, without phonons or spin–orbit coupling, but for the values that name the coupling", "program": "dft", "known_error": "In our tests on 44 magnetic insulators of 3d metals, HSE06 missed the measured gap, mostly an edge of absorption, by 0.7 eV on average, and was usually too wide."}, "notes": ["Whether the gap is direct is judged in the zone of the magnetic cell, which is twice as large as the crystal's primitive cell and folds its bands.", "That is with the moments along c, and is only an estimate, since a magnet's band edges may be other states in the two methods.", "The remaining notes are on the crystal's structure and ground state.", "r²SCAN+U can choose the wrong magnetic order, or give one to a crystal that really has none."], "structure": {"cell": {"a": 4.979, "b": 6.547, "c": 9.931, "beta": 96.97}, "sites": [["Fe", "1a", 0.0132, 0, -0.0032], ["Sb", "1a", 0.0824, 0, 0.4424], ["Sb", "1b", 0.5879, 0.5, 0.1082], ["Sb", "1b", 0.6787, 0.5, 0.5931], ["P", "1a", 0.6054, 0, 0.1762], ["P", "1a", 0.6871, 0, 0.6853], ["P", "1b", 0.0245, 0.5, 0.8977], ["P", "1b", 0.0808, 0.5, 0.3726], ["O", "1a", 0.2979, 0, 0.1532], ["O", "1a", 0.6961, 0, 0.3295], ["O", "1a", 0.7706, 0, 0.8386], ["O", "1a", 0.9589, 0, 0.6219], ["O", "1b", 0.0159, 0.5, 0.742], ["O", "1b", 0.3848, 0.5, 0.3816], ["O", "1b", 0.7226, 0.5, 0.9277], ["O", "1b", 0.9664, 0.5, 0.2231], ["O", "2c", 0.163, 0.3041, 0.9584], ["O", "2c", 0.5227, 0.1895, 0.6388], ["O", "2c", 0.7339, 0.1785, 0.1039], ["O", "2c", 0.9657, 0.3198, 0.452]], "relaxed_in": "r²SCAN+U (U = 2.5 eV on Fe)", "starting_structure": "a calculated one from the Alexandria database"}, "values": {"band_gap_eV": 1.9, "gap_type": "direct", "least_direct_gap_eV": 1.9, "band_gap_with_spin_orbit_eV": 1.89, "sizes_of_the_largest_moments_within_atomic_spheres_μB": {"Fe": 3.95, "O": 0.12}}, "ground_state": {"method": "r²SCAN+U", "program": "dft", "energy_above_hull_meV_per_atom": 73, "band_gap_eV": 1.05, "band_gap_with_spin_orbit_eV": 1.04, "magnetic_order": "antiferromagnetic"}, "notes_on_the_results": {"notes": ["The gap with spin–orbit coupling is HSE06's, less the 0.01 eV that the coupling takes from the gap in r²SCAN+U on this structure."]}, "run_times": {"this_property": ["HSE06 single point with band energies (48 atoms, 18 k-points, bands at 4 k-points, spin-polarised): 2.7 min on 32 vCPUs (AMD EPYC)."]}}